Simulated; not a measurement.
{"formula": "Ca2GaBiSb", "space_group": "Pmmn", "property": "magnetic moments under pressure", "method": {"name": "r²SCAN+rVV10, from cells of slightly less and more volume with the shape and atoms relaxed, at 0 K", "program": "dft", "known_error": "In our tests of r²SCAN on three strongly magnetic metals, the net moment's fall with pressure was within 12% of the measured one in two of them, but three times too small in YFe₂, and in 29 crystals whose d ln m/d ln V was 1 or more, another meta-GGA found no magnetic order in half, and typically differed by a factor of two in the rest."}, "notes": ["The values leave out spin–orbit coupling."], "caution": "Some of these results are doubtful; see the notes after them.", "values": {"log_moment_slope_with_log_volume": -0.02, "hydrostatic_bulk_modulus_GPa": 42.0}, "structure": {"origin_choice": 2, "cell": {"a": 4.472, "b": 8.762, "c": 7.262}, "sites": [["Ca", "4e", 0.25, 0.5268, 0.2432], ["Ga", "2a", 0.25, 0.25, 0.5721], ["Bi", "2b", 0.25, 0.75, 0.6541], ["Sb", "2a", 0.25, 0.25, 0.9372]], "relaxed_in": "r²SCAN+rVV10", "starting_structure": "a calculated one from the Alexandria database"}, "ground_state": {"method": "r²SCAN+rVV10", "program": "dft", "energy_above_hull_meV_per_atom": 99, "magnetic_order": "antiferromagnetic"}, "notes_on_the_results": {"notes": ["With 2% less and more volume (steps of 0.02 in ln V), and the shape and atoms relaxed, in the same magnetic order, the pressure changes by +0.88 and −0.80 GPa, which is a bulk modulus of 42.0 GPa. Each 1% of volume changes a by 0.27%, b by 0.34% and c by 0.39%.", "The integral of the spin density's size, which is 0.10 μB per atom, changes by −0.14% when squeezed and by −0.20% when stretched, so d ln m/d ln V is −0.02.", "Its elastic constants didn't settle whether the structure is mechanically stable, and these results are for it with its symmetry kept.", "The remaining notes are on the crystal's structure and ground state.", "Only some starts reach its moments, and DFT often gives such a metal moments that the real one lacks, so this one's may not be real."]}, "run_times": {"this_property": ["r²SCAN+rVV10 relaxation in a fixed cell, 9 runs (20 atoms, 160 k-points, spin-polarised): from 61 s (1 step) to 4.6 min (4 steps) on 16 vCPUs (Intel Xeon), summing to 21 min."]}}